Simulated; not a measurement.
{"formula": "La3NiGa10", "space_group": "Pmmm", "property": "Bader charges", "method": {"name": "r²SCAN, with Bader's analysis of the density", "program": "our DFT code", "known_error": "In our tests on over 100 crystals, our DFT code's and VASP's mean charges of an element differed by 0.01 e in the median, and by about 0.3 e at most, in perchlorates, where our DFT code's match a calculation with all the electrons."}, "notes": ["Sites are numbered by element in the order of the structure's list, and are given only where an element's atoms differ by 0.05 e or more.", "A Bader charge is not an oxidation state: in a salt it's usually smaller, and in an alloy it also counts how the atoms share the space.", "Our own script averages the atoms' charges, and gives any maximum of the density on a bond between two like atoms of a non-metal or metalloid to those atoms.", "Electrons between the atoms, as in an electride, count as an atom's unless the density has a maximum there."], "values": {"mean_charges_e": {"La": 1.44, "Ni": -0.56, "Ga": -0.38}, "charges_of_unlike_sites_e": {"Ga1": 0.01, "Ga2": -0.69, "Ga3": -0.53, "Ga4": -0.67, "Ga5": 0.01}, "mean_basin_volumes_Å3": {"La": 23.3, "Ni": 14.9, "Ga": 20.1}}, "structure": {"cell": {"a": 4.296, "b": 4.345, "c": 15.283}, "sites": [["La", "1a", 0, 0, 0], ["La", "2s", 0.5, 0, 0.2543], ["Ni", "1d", 0.5, 0, 0.5], ["Ga", "2q", 0, 0, 0.4166], ["Ga", "2r", 0, 0.5, 0.1594], ["Ga", "2r", 0, 0.5, 0.3193], ["Ga", "2t", 0.5, 0.5, 0.0814], ["Ga", "2t", 0.5, 0.5, 0.4167]], "relaxed_in": "r²SCAN", "starting_structure": "a calculated one, made by putting other elements into a structure from the Materials Project or the Crystallography Open Database and relaxing it with the learned potential PET-OMat"}, "ground_state": {"method": "r²SCAN", "program": "our DFT code", "energy_above_hull_meV_per_atom": 0, "magnetic_order": "none"}, "run_times": {"this_property": ["Our DFT code, r²SCAN single point with Bader charges (14 atoms, 324 k-points): 20 s on 16 vCPUs (AMD EPYC)."]}}